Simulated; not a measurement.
{"step": "BH2Cl* → BHCl* + H*", "face": "Co(0001)", "about": "Part of a network of reactions for the thermal atomic layer deposition of Co on itself. The slab was cut from the crystal at rev-vdW-DF2's lattice (a = 2.478, c = 4.003 Å), and is 6.0 Å thick, with its lowest 50% of atoms held. It's a magnet in rev-vdW-DF2, with up to 1.7 μB on an atom, and the learned potentials that proposed its structures take no spin. In rev-vdW-DF2's tests of this slab with Cl, CO and an adatom, a finer k-mesh than the energies' moved an energy of adsorption by up to 0.02 eV (1.2%), a wider cell (where the site was the same) by 0.01 eV (0.7%), and more held layers by 0.02 eV (0.9%), where the percentages are of those energies' mean size. r²SCAN+rVV10 makes the clean slab a stronger magnet than rev-vdW-DF2 does (1.80 μB an atom against 1.67), and can stand apart on it: counted from CH₄ and H₂, it puts a C atom 0.67 eV higher, against at most 0.13 on the pure metals without spin.", "method": "Plane-wave PAW DFT in our DFT code. rev-vdW-DF2 made the structures and vibrations, from starts that learned potentials proposed, and r²SCAN+rVV10, optB88-vdW and RPBE are single points on those structures. optB88-vdW is close kin to rev-vdW-DF2, so their agreement shows little, and RPBE has no dispersion, so it binds large fragments too weakly. A star marks what is adsorbed. Each fragment is alone in its cell on a clean face, where a film that grows is crowded and rough. Energies are electronic, with no zero-point energy unless they say so. The slab is Co64, with its lowest 32 atoms held, in a cell of 0.85 nm² by 22.5 Å, with a dipole correction. Its k-mesh is 2×2 shifted for structures and 3×3 shifted for energies, which are extrapolated from a Gaussian smearing of 0.2 eV. Each energy had a search for lower electronic states. rev-vdW-DF2's also tested for a magnet, and the other methods have spin only where it found one. Wavenumbers are with the slab held still, so by the reduced mass the stretch of a bond to one of its atoms is too low, by up to about half where that atom is much the lighter. Reactants and products are each at their lowest found, and apart, from runs that aren't among those timed here. Free molecules and solids were relaxed in rev-vdW-DF2 too, in cells and meshes of their own, and each method has one cutoff for them and the slab. Atoms count as bonded within 1.22 times the sum of their covalent radii plus 0.1 Å, and hollows of different stacking aren't told apart.", "search": "The learned potential PET-MAD began 18 scans and 40 guesses with the bonds half made, and refined the lowest, which it also tried at 24 other places. Another learned potential climbed from 32 copies of the lowest tops. DFT tried 4 of the lowest paths, and a lower one may exist. Moves between sites and conformers are taken to be faster than the step. One calculator jumped between all these structures, which is the likely cause of any warning on its trajectory's energy.", "known_errors": ["Against 15 barriers of small molecules on Ru, Rh, Ir and NiAl, derived from measurements (three are those of functionals that match molecular beams, one of them RPBE), the mean absolute error was 0.41 eV (46% of the mean size) in rev-vdW-DF2, 0.50 (55%) in r²SCAN+rVV10, 0.35 (39%) in optB88-vdW and 0.16 (18%) in RPBE. On average rev-vdW-DF2 put the 7 from the gas 0.56 eV (77%) too low, the 5 splittings on the surface 0.29 eV (31%) too low and the 3 recombinations 0.28 eV (22%) too high. In rev-vdW-DF2, 29 differences between them of over 0.2 eV (0.87 on average) were 58% off, and 86% had the right sign. So rev-vdW-DF2 missed our pass mark (0.2 eV and 25%, with differences under 50% off and 85% right in sign). RPBE met it. Trends between faces are barely tested. No measured case had a halogen, a precursor or a large ligand, or was on Mo or a silicide.", "A random 162 steps were searched again on PET-MAD alone, about three times as hard and from another seed. In rev-vdW-DF2 its top was over 0.1 eV lower (about 14% of a typical barrier) in 24, and that much higher in 11. Only 10 of the lower ones were converged saddles that lead to the products, and those were at most 0.5 eV lower.", "As a test of the program alone, VASP made r²SCAN+rVV10 single points on the same structures for 1099 steps of smaller fragments without spin. Its barriers differed from our DFT code's by a mean 0.004 eV (0.6% of their mean size), and by at most 0.03."], "outcome": "The top is a saddle that was converged on DFT's forces, with a negative curvature along its mode. DFT relaxations from its two sides gave the structures before and after it. Those could stop at 0.05 eV/Å, so either may be a shelf and no true minimum.", "top_above_the_reactants_eV": {"rev-vdW-DF2": 0.28, "r²SCAN+rVV10": 0.34, "optB88-vdW": 0.3, "RPBE": 0.15, "range": "0.19 eV, 71% of their mean size (0.06 eV without RPBE)"}, "top_above_the_free_molecule_eV": {"rev-vdW-DF2": -1.74, "r²SCAN+rVV10": -1.85, "optB88-vdW": -1.56, "RPBE": -0.97, "range": "0.88 eV, 58% of their mean size (0.29 eV without RPBE)", "signs": "agree"}, "reaction_energy_eV": {"rev-vdW-DF2": -0.06, "r²SCAN+rVV10": 0.09, "optB88-vdW": -0.04, "RPBE": -0.18, "range": "0.27 eV, of values near zero (0.15 eV without RPBE)", "signs": "differ"}, "rates": {"about": "By transition-state theory, at kT/h over the highest in free energy of the top and the two sides, with no tunnelling, diffusion or count of equivalent paths. Where two fragments meet, a constant is per site, and is to be multiplied by both coverages. The adsorbate's atoms vibrate harmonically on a rigid slab, with imaginary modes and those under 50 cm⁻¹ raised to that, which understates the entropy of what is loosely bound.", "°C": [200, 300, 400], "forward": {"rev-vdW-DF2_zero_point_change_to_the_top_eV": -0.11, "rev-vdW-DF2_prefactor_over_the_top_at_300_°C_per_s": "3.2e+13", "log10_rate_constant_per_s": {"rev-vdW-DF2": [11.6, 12.0, 12.3], "r²SCAN+rVV10": [10.9, 11.5, 11.8], "optB88-vdW": [11.4, 11.8, 12.1], "RPBE": [13.0, 13.1, 13.1], "range": [2.1, 1.6, 1.3], "range_without_RPBE": [0.7, 0.5, 0.5]}}, "backward": {"rev-vdW-DF2_zero_point_change_to_the_top_eV": -0.03, "rev-vdW-DF2_prefactor_over_the_top_at_300_°C_per_s": "8.7e+12", "log10_rate_constant_per_s": {"rev-vdW-DF2": [9.5, 10.2, 10.6], "r²SCAN+rVV10": [10.5, 11.0, 11.3], "optB88-vdW": [9.5, 10.1, 10.6], "RPBE": [9.6, 10.2, 10.6], "range": [1.0, 0.9, 0.7], "range_without_RPBE": [1.0, 0.9, 0.7]}}, "from_the_gas": {"about": "Of an ideal gas that is trapped at every collision, and then either leaves or takes this step, on 15 sites a nm².", "collisions_per_site_and_s_at_10_Pa": [12000.0, 11000.0, 9700.0], "log10_chance_per_collision": {"rev-vdW-DF2": [0.0, 0.0, 0.0], "r²SCAN+rVV10": [0.0, 0.0, 0.0], "optB88-vdW": [0.0, 0.0, 0.0], "RPBE": [0.0, 0.0, 0.0], "range": [0.0, 0.0, 0.0], "range_without_RPBE": [0.0, 0.0, 0.0]}}}, "in_rev-vdW-DF2": {"apart": {"BH2Cl*": "B to 3 Co; H to 1 Co (×2); Cl to 1 Co", "BHCl*": "B to 3 Co; H to 1 Co", "H*": "H to 3 Co"}, "along_the_path": {"before": {"eV_against_the_top_on_the_structures_mesh": -0.26, "parting_B1–H2_Å": 1.29, "bonded": "B to 3 Co; H to 1 Co (×2); Cl to 1 Co"}, "top": {"eV_against_the_top_on_the_structures_mesh": 0.0, "parting_B1–H2_Å": 1.73, "bonded": "B to 3 Co; H to 1 Co (×2)"}, "after": {"eV_against_the_top_on_the_structures_mesh": -0.27, "parting_B1–H2_Å": 2.64, "bonded": "B to 3 Co; H to 3 Co; H to 1 Co"}}, "at_the_top": {"bonds_to_the_slab_Å": {"B1–Co(s)": [1.98, 2.01, 2.23], "H2–Co(s)": [1.54], "H3–Co(s)": [1.6]}, "own_bonds_Å": {"B1–H3": 1.36, "B1–Cl4": 1.78}, "bader_charge_e": -0.37, "bader_charges_e": {"B1": 0.85, "H2": -0.19, "H3": -0.37, "Cl4": -0.66}, "work_function_eV": {"clean": 5.21, "with_it": 5.24}, "d_band_centre_of_the_bonded_atoms_when_clean_eV": -1.39, "moment_of_the_cell_μB": {"clean": 106.89, "with_it": 105.45}, "largest_move_of_a_slab_atom_Å": 0.06, "wavenumbers_cm-1": "602i 50 80 197 283 326 444 562 825 1290 1694 1723", "structure_Å": "B1 0.00 0.00 1.51; H2 -0.49 -1.66 1.37; H3 -1.16 0.70 1.64; Cl4 0.79 0.12 3.10; Co(s) 0.19 -1.30 0.03; Co(s) -1.07 0.88 0.05; Co(s) 1.43 0.84 0.03"}}, "notes": ["No barrier was sought between the gas and its adsorbed state."], "run_times": ["a search for a fragment's poses with the learned potential PET-MAD (68 atoms): 173 s on 16 vCPUs (Intel Xeon).", "a search for a step's saddles with the learned potential PET-MAD (68 atoms): 436 s on 16 vCPUs (AMD EPYC).", "rev-vdW-DF2 search for a saddle and its ends in our DFT code, with the learned potential PET-MAD choosing the steps, 2 runs (68 atoms): 1,176 to 1,430 s each on 16 vCPUs (AMD EPYC, Intel Xeon).", "rev-vdW-DF2 relaxation of a slab in our DFT code (64 atoms): 82 s on 16 vCPUs (Intel Xeon).", "rev-vdW-DF2 single point on a slab in our DFT code, with a search for lower electronic states, 3 runs (64 to 68 atoms): 138 to 294 s each on 16 vCPUs (AMD EPYC, Intel Xeon).", "r²SCAN+rVV10 single point on a slab in our DFT code, with a search for lower electronic states, 2 runs (64 to 68 atoms): 241 to 247 s each on 16 vCPUs (AMD EPYC).", "optB88-vdW single point on a slab in our DFT code, with a search for lower electronic states, 2 runs (64 to 68 atoms): 240 to 277 s each on 16 vCPUs (Intel Xeon).", "RPBE single point on a slab in our DFT code, with a search for lower electronic states, 2 runs (64 to 68 atoms): 124 to 294 s each on 16 vCPUs (AMD EPYC, Intel Xeon).", "searches for saddles and their ends with a learned potential, and not DFT (68 atoms): 18 s on one shared H100.", "rev-vdW-DF2 force constants of an adsorbate by finite differences in our DFT code (68 atoms): 460 s on 16 vCPUs (AMD EPYC)."]}